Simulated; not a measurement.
{"material": "amorphous SiO₂/largely crystalline HfO₂ with an oxide layer of 50% Lu and 50% P", "family": "dipole layers between amorphous silica and largely crystalline hafnia", "design": {"dopant": "P", "codopant": "Lu", "share": 50}, "added_cations_1e14_per_cm2": {"Lu": 3.63, "P": 3.63}, "method": "Learned potentials made this structure. NEP89 quenched the two films, and PET-MAD relaxed them, and then, with every mass set to 25 u, melted the middle of the stack at 5000 K, held it at 3200 K for 4.5 ps, cooled it to 1400 K in 9 ps and then to 100 K, and relaxed it. r²SCAN at 500 eV (PAW, Γ point, dipole correction) then relaxed it for up to 12 steps, towards 0.12 eV/Å. Atoms tagged 0 stayed where the potentials put them, and those tagged 2 moved as one body. The undoped stacks' and crystalline oxides' values were calculated beforehand in the DFT code, with the same PAW files. A threshold shift is the vacuum step of a blank, which is the same stack with a layer of HfO₂, less this stack's. In trials with P alone, no chain of bonds joined the silica to the hafnia in 3 of 16 cells. The shift of such a cell is that of two separate faces with the oxide between them, and not of a bonded gate stack.", "check_against_measurements": "This method missed its check: for six elements, differences between mean shifts were 0.32 V off, where 0.25 was allowed and predicting no change gives 0.44. That supports a large change's direction, and not its size. The other quantities are unchecked. No measured shift was compared for Lu. No measured shift was compared for P.", "limits": "There is no silicon channel, gate metal or fixed charge, and the layer was put at the interface by hand. The potentials have no explicit long-range electrostatics. PET-MAD's energies favour large dipoles more than r²SCAN's do, so it probably exaggerates differences between layers. The slab's free faces can set its gap. The melt's height is fixed by an assumed volume for each oxide, which the added thickness mostly repeats.", "note": "This is one small glass. Its step scatters from glass to glass by 0.6 to 1.2 V, depending on the layer, so only the mean of many is a prediction. A state's shares are as the DFT code divides it among the atoms, and another division would give other shares.", "zero_of_the_shifts": "The blank only adds HfO₂ to HfO₂, which should shift nothing, yet its vacuum step lies 0.26 ± 0.05 V from that of the stack with no layer, for an unknown cause. So the zero of these shifts is unsure by about that much, and those from the blank were mostly more negative than the measured ones.", "threshold_shift_of_all_cells_V": {"mean": -0.295, "standard_error": 0.094, "cells": 126, "mean_from_the_stack_with_no_layer": -0.034}, "r2SCAN": {"vacuum_step_hafnia_less_silica_eV": -2.595, "slab_gap_eV": 2.918, "highest_filled_state_shares": {"O": 0.93, "Si": 0.02, "Hf": 0.0, "Lu": 0.05, "P": 0.0}, "lowest_empty_state_shares": {"O": 0.39, "Si": 0.0, "Hf": 0.61, "Lu": 0.0, "P": 0.0}, "threshold_shift_V": 1.504, "largest_force_left_eV_per_angstrom": 0.068, "dopants": {"Lu": {"effective_coordination_number": 4.8, "oxygen_bond_angstrom": 2.166, "share_of_its_oxygens_on_Si": 0.2, "share_of_its_oxygens_on_Hf": 0.5}, "P": {"effective_coordination_number": 3.94, "oxygen_bond_angstrom": 1.535, "share_of_its_oxygens_on_Si": 0.0, "share_of_its_oxygens_on_Hf": 0.47}}, "Si_O_Si_bridges": 46, "oxygens_on_one_Si": 4, "O_O_bonds": 0}, "structure_from_the_learned_potentials": {"cell_angstrom": [10.5, 10.5, 30.0], "elements": "O O O Si O O Si Si O O O O O O Si O O Si Si O O O Si O O Si Si Si Si O O O Si Si O O O O O O O O O Si O Si O O O O O O Si Si Si O Si O Si O Si O O Si O Si Si O O O O O O O Hf Hf O O O Hf O O O Hf O Hf Hf O O O O Hf O Hf O O Hf O Hf O Hf O O Hf O Hf O O O O O O Hf O O O O Hf Hf Hf O O O O O Hf O Hf O O O Hf Hf Hf O O Hf O Hf O O O O O O O Lu O P O O P O P O O O P Lu O O O Lu O O O Lu O", "tags": "010101000100110001111001111100000010100001110011001100111000000011110011212111122111122221111111211112222122122221112211222111121211211221221121111111111111111111111111", "positions_angstrom": [[1.491, 1.993, 8.959], [2.337, 4.021, 10.687], [9.067, 2.102, 5.453], [5.074, 9.405, 11.704], [9.126, 8.83, 7.611], [2.96, 5.981, 12.389], [10.117, 4.784, 8.335], [3.852, 3.66, 6.622], [1.049, 8.034, 7.678], [5.032, 8.824, 10.186], [8.272, 7.332, 5.611], [5.706, 0.946, 8.18], [7.336, 2.185, 9.861], [0.243, 10.272, 8.668], [5.2, 6.271, 7.237], [8.322, 10.027, 5.416], [3.523, 3.583, 8.182], [0.577, 0.882, 9.76], [2.891, 4.316, 12.229], [8.676, 3.599, 11.768], [9.285, 9.303, 11.98], [2.605, 4.09, 5.71], [10.39, 8.672, 8.614], [1.059, 10.373, 11.013], [10.417, 5.455, 12.628], [8.456, 2.202, 11.061], [7.875, 10.002, 11.572], [9.319, 5.108, 11.485], [1.323, 4.971, 6.084], [8.034, 4.657, 5.807], [4.728, 7.453, 6.231], [4.507, 6.543, 8.684], [7.152, 0.854, 8.931], [3.943, 8.838, 6.527], [2.753, 7.564, 10.288], [4.949, 4.838, 6.532], [9.985, 4.898, 9.938], [9.481, 3.463, 7.631], [6.614, 1.457, 5.734], [8.233, 0.871, 7.712], [0.058, 4.29, 5.345], [7.525, 10.115, 9.958], [4.246, 3.36, 12.297], [3.983, 7.942, 9.316], [1.112, 4.947, 7.713], [1.286, 8.006, 6.065], [9.84, 1.695, 10.376], [3.585, 1.819, 10.355], [4.82, 10.1, 6.1], [6.773, 6.34, 7.498], [8.093, 6.148, 11.588], [10.4, 8.072, 10.09], [9.26, 3.594, 6.014], [5.319, 1.043, 6.59], [2.749, 2.925, 9.494], [2.114, 3.989, 13.658], [3.893, 1.743, 11.963], [9.29, 6.03, 7.696], [9.034, 8.709, 5.986], [0.013, 8.662, 5.337], [8.076, 6.075, 6.614], [2.578, 8.879, 5.677], [1.52, 6.485, 5.588], [8.101, 0.973, 6.09], [6.63, 9.074, 12.191], [2.74, 7.527, 11.899], [0.268, 8.988, 11.403], [1.263, 8.09, 12.375], [3.565, 8.89, 8.106], [4.25, 2.17, 6.194], [4.967, 0.495, 11.952], [7.971, 1.029, 12.114], [6.992, 5.408, 23.957], [5.945, 3.732, 20.628], [4.28, 5.645, 24.056], [1.418, 0.257, 19.014], [9.071, 9.884, 15.826], [4.97, 7.548, 19.885], [0.68, 10.211, 20.837], [4.397, 1.742, 24.096], [8.304, 0.293, 24.098], [0.123, 7.342, 20.9], [0.211, 5.384, 18.979], [9.148, 5.804, 20.284], [5.661, 0.357, 20.673], [7.062, 7.335, 23.27], [1.498, 3.601, 22.487], [5.359, 7.358, 24.489], [0.078, 3.525, 24.076], [8.164, 5.556, 18.436], [10.232, 7.563, 15.582], [6.871, 3.744, 18.559], [8.165, 2.746, 15.142], [2.398, 2.245, 14.948], [8.412, 1.296, 21.612], [8.873, 5.065, 15.792], [9.655, 9.115, 23.892], [3.035, 0.87, 20.036], [4.302, 9.388, 20.095], [3.192, 3.677, 20.762], [9.512, 8.948, 20.172], [8.121, 8.093, 24.663], [8.407, 6.218, 22.125], [9.27, 5.144, 23.65], [5.787, 1.991, 22.663], [1.583, 7.082, 19.4], [2.811, 2.151, 23.014], [4.99, 5.432, 22.242], [8.445, 2.385, 18.208], [2.426, 5.057, 23.493], [3.075, 0.034, 24.256], [8.579, 9.048, 22.181], [6.482, 3.913, 22.508], [0.814, 5.215, 16.489], [3.39, 9.514, 21.942], [2.446, 8.871, 19.332], [10.354, 6.804, 24.136], [4.27, 8.972, 23.726], [4.222, 5.443, 20.249], [4.633, 2.11, 20.27], [4.728, 3.692, 24.571], [5.588, 0.052, 24.216], [8.115, 3.332, 23.555], [5.352, 2.418, 18.551], [10.441, 7.942, 18.467], [9.452, 2.06, 19.928], [8.54, 3.846, 20.43], [9.482, 1.837, 23.433], [9.7, 0.155, 18.949], [0.302, 0.387, 24.043], [2.612, 6.556, 21.096], [9.705, 6.273, 17.227], [6.924, 0.152, 22.59], [1.702, 4.087, 17.88], [8.051, 7.649, 19.848], [2.973, 7.385, 23.952], [1.784, 0.255, 22.523], [0.636, 1.895, 15.612], [1.39, 6.862, 22.744], [5.895, 8.806, 22.323], [0.358, 2.043, 21.851], [0.124, 5.063, 22.006], [0.932, 8.831, 22.859], [5.569, 5.308, 18.787], [3.783, 9.048, 15.639], [3.838, 0.954, 15.855], [9.264, 1.431, 16.324], [2.808, 5.576, 18.689], [3.623, 10.208, 16.697], [5.222, 7.336, 14.388], [7.013, 4.841, 14.188], [8.891, 8.399, 15.575], [2.854, 3.381, 16.544], [4.2, 7.47, 15.497], [3.897, 8.543, 12.439], [2.814, 1.407, 13.103], [4.528, 9.954, 17.915], [7.662, 4.177, 15.382], [6.998, 6.742, 13.26], [6.692, 4.125, 16.584], [4.818, 7.148, 16.841], [2.866, 6.816, 15.16], [6.432, 7.126, 18.259], [8.179, 8.096, 14.287], [8.127, 7.737, 16.789], [0.802, 2.349, 18.905], [1.056, 5.874, 14.362], [2.14, 10.301, 17.168]]}, "structure_after_r2SCAN": {"cell_angstrom": [10.5, 10.5, 30.0], "elements": "O O O Si O O Si Si O O O O O O Si O O Si Si O O O Si O O Si Si Si Si O O O Si Si O O O O O O O O O Si O Si O O O O O O Si Si Si O Si O Si O Si O O Si O Si Si O O O O O O O Hf Hf O O O Hf O O O Hf O Hf Hf O O O O Hf O Hf O O Hf O Hf O Hf O O Hf O Hf O O O O O O Hf O O O O Hf Hf Hf O O O O O Hf O Hf O O O Hf Hf Hf O O Hf O Hf O O O O O O O Lu O P O O P O P O O O P Lu O O O Lu O O O Lu O", "tags": "010101000100110001111001111100000010100001110011001100111000000011110011212111122111122221111111211112222122122221112211222111121211211221221121111111111111111111111111", "positions_angstrom": [[1.491, 1.993, 8.959], [2.37, 4.011, 10.636], [9.067, 2.102, 5.453], [5.104, 9.41, 11.656], [9.126, 8.83, 7.611], [2.982, 5.993, 12.313], [10.117, 4.784, 8.335], [3.852, 3.66, 6.622], [1.049, 8.034, 7.678], [5.075, 8.773, 10.164], [8.272, 7.332, 5.611], [5.706, 0.946, 8.18], [7.332, 2.18, 9.864], [0.253, 10.267, 8.662], [5.2, 6.271, 7.237], [8.322, 10.027, 5.416], [3.523, 3.583, 8.182], [0.587, 0.872, 9.754], [2.965, 4.313, 12.134], [8.702, 3.578, 11.739], [9.306, 9.323, 11.96], [2.605, 4.09, 5.71], [10.39, 8.672, 8.614], [1.094, 10.359, 10.999], [10.387, 5.481, 12.507], [8.462, 2.178, 11.05], [7.886, 9.996, 11.551], [9.323, 5.067, 11.375], [1.323, 4.971, 6.084], [8.034, 4.657, 5.807], [4.728, 7.453, 6.231], [4.507, 6.543, 8.684], [7.152, 0.854, 8.931], [3.943, 8.838, 6.527], [2.738, 7.599, 10.253], [4.949, 4.838, 6.532], [10.068, 4.825, 9.92], [9.481, 3.463, 7.631], [6.614, 1.457, 5.734], [8.233, 0.871, 7.712], [0.058, 4.29, 5.345], [7.536, 10.108, 9.943], [4.328, 3.369, 12.192], [3.988, 7.939, 9.298], [1.112, 4.947, 7.713], [1.286, 8.006, 6.065], [9.842, 1.657, 10.378], [3.657, 1.817, 10.244], [4.82, 10.1, 6.1], [6.773, 6.34, 7.498], [8.094, 6.095, 11.296], [10.408, 8.066, 10.087], [9.26, 3.594, 6.014], [5.319, 1.043, 6.59], [2.755, 2.913, 9.451], [2.175, 3.969, 13.534], [3.984, 1.753, 11.833], [9.29, 6.03, 7.696], [9.034, 8.709, 5.986], [0.013, 8.662, 5.337], [8.076, 6.075, 6.614], [2.578, 8.879, 5.677], [1.52, 6.485, 5.588], [8.101, 0.973, 6.09], [6.646, 9.06, 12.16], [2.754, 7.559, 11.854], [0.283, 8.989, 11.387], [1.273, 8.075, 12.365], [3.565, 8.89, 8.106], [4.25, 2.17, 6.194], [5.053, 0.509, 11.847], [7.965, 1.017, 12.108], [7.15, 5.343, 23.527], [6.066, 3.636, 20.211], [4.438, 5.58, 23.627], [1.553, 0.208, 18.57], [9.175, 9.792, 15.405], [5.109, 7.477, 19.504], [0.794, 10.161, 20.388], [4.554, 1.678, 23.666], [8.462, 0.229, 23.669], [0.268, 7.292, 20.478], [0.343, 5.331, 18.604], [9.294, 5.711, 19.894], [5.795, 0.295, 20.264], [7.219, 7.271, 22.84], [1.655, 3.536, 22.058], [5.516, 7.293, 24.06], [0.235, 3.46, 23.646], [8.272, 5.435, 18.074], [10.311, 7.482, 15.243], [6.915, 3.633, 18.13], [8.332, 2.661, 14.813], [2.511, 2.213, 14.751], [8.566, 1.204, 21.193], [8.89, 5.031, 15.434], [9.812, 9.051, 23.462], [3.131, 0.817, 19.66], [4.444, 9.317, 19.673], [3.278, 3.638, 20.353], [9.664, 8.875, 19.718], [8.278, 8.029, 24.233], [8.565, 6.153, 21.696], [9.428, 5.08, 23.22], [5.945, 1.927, 22.233], [1.726, 7.044, 18.977], [2.968, 2.087, 22.584], [5.148, 5.367, 21.812], [8.533, 2.336, 17.87], [2.583, 4.993, 23.064], [3.232, -0.031, 23.826], [8.737, 8.984, 21.751], [6.64, 3.849, 22.078], [0.889, 5.103, 16.138], [3.538, 9.447, 21.521], [2.587, 8.832, 18.911], [10.511, 6.74, 23.706], [4.427, 8.907, 23.296], [4.335, 5.394, 19.83], [4.744, 2.029, 19.892], [4.885, 3.628, 24.141], [5.746, -0.012, 23.786], [8.273, 3.267, 23.125], [5.413, 2.306, 18.153], [10.583, 7.882, 18.048], [9.596, 1.995, 19.548], [8.708, 3.761, 20.145], [9.639, 1.772, 23.003], [9.85, 0.111, 18.46], [0.46, 0.323, 23.614], [2.762, 6.531, 20.675], [9.796, 6.157, 16.861], [7.082, 0.087, 22.16], [1.807, 4.013, 17.548], [8.198, 7.573, 19.447], [3.131, 7.321, 23.522], [1.941, 0.191, 22.093], [0.773, 1.846, 15.496], [1.547, 6.798, 22.315], [6.052, 8.742, 21.893], [0.513, 1.975, 21.439], [0.291, 5.01, 21.581], [1.089, 8.767, 22.429], [5.681, 5.235, 18.383], [4.106, 9.08, 15.249], [4.092, 0.98, 15.536], [9.365, 1.307, 16.055], [2.928, 5.534, 18.289], [3.87, 10.207, 16.326], [5.22, 7.135, 14.071], [7.066, 4.68, 13.811], [8.972, 8.306, 15.241], [3.053, 3.346, 16.299], [4.295, 7.459, 15.22], [3.881, 8.608, 12.382], [2.863, 1.396, 12.92], [4.735, 9.927, 17.568], [7.754, 4.062, 15.005], [7.0, 6.625, 12.966], [6.752, 3.985, 16.184], [4.951, 7.157, 16.545], [2.893, 6.925, 15.017], [6.59, 7.05, 17.912], [8.199, 7.936, 14.015], [8.251, 7.697, 16.496], [0.933, 2.305, 18.567], [1.147, 5.919, 14.096], [2.376, 10.254, 16.753]]}, "run_times": ["melt and quench of 2 cells with the learned potential PET-MAD, 64 runs (168 atoms): 2,691 to 5,800 s each on 4 vCPUs (AMD EPYC, Intel Xeon).", "r²SCAN relaxation, 128 runs (168 atoms): 142 to 1,393 s each on 16 vCPUs (AMD EPYC, Intel Xeon).", "HSE06 single point, 4 runs (168 atoms): 432 to 876 s each on 16 vCPUs (AMD EPYC, Intel Xeon)."]}